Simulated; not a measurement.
{"formula": "CaMg14ZnO16", "space_group": "Pmmm", "property": "effective masses", "method": {"name": "r²SCAN without spin–orbit coupling or phonons, as the bare bands' conductivity masses, averaged over each edge's carriers at 300 K", "program": "The DFT code and BoltzTraP2 26.3.1", "known_error": "In our tests against HSE06 with spin–orbit coupling, r²SCAN's mean masses were 8% off for the electrons of 12 semiconductors and 13% off for the holes of nine, which were mostly too light."}, "notes": ["A carrier's mass is the harmonic mean over directions.", "The distance to the next band is the least at one k-point, among the states within 0.1 eV of the edge.", "Values are capped at 50 mₑ. A heavier mass is only rough, and the interpolation's noise can make it far too light.", "The calculated cell is nearly 16 copies of a smaller one. That folds the bands, so the next band can be the same one, brought from another wavevector.", "The remaining notes are on the crystal's structure and ground state.", "The gap in r²SCAN is typically 20 to 30% too narrow, by our tests."], "values": {"electron_mass_mₑ": 0.37, "electron_masses_by_direction_mₑ": {"along b": 0.36, "along a": 0.38, "along c": 0.38}, "electron_density_of_states_mass_mₑ": 0.37, "effective_density_of_conduction_states_at_300_K_per_cm3": 5.6e+18, "distance_to_the_next_conduction_band_eV": 2.2, "hole_mass_mₑ": 1.3, "hole_masses_by_direction_mₑ": {"along b": 0.85, "along a": 0.88, "along c": "over 50"}, "hole_density_of_states_mass_mₑ": 2.6, "effective_density_of_valence_states_at_300_K_per_cm3": 1.1e+20, "distance_to_the_next_valence_band_eV": 0.63}, "structure": {"cell": {"a": 4.277, "b": 8.479, "c": 8.517}, "sites": [["Ca", "1a", 0, 0, 0], ["Mg", "1c", 0, 0, 0.5], ["Mg", "1g", 0, 0.5, 0.5], ["Mg", "2o", 0.5, 0.2564, 0], ["Mg", "2p", 0.5, 0.2509, 0.5], ["Mg", "2s", 0.5, 0, 0.2558], ["Mg", "2t", 0.5, 0.5, 0.2508], ["Mg", "4u", 0, 0.2537, 0.2539], ["Zn", "1e", 0, 0.5, 0], ["O", "1b", 0.5, 0, 0], ["O", "1d", 0.5, 0, 0.5], ["O", "1f", 0.5, 0.5, 0], ["O", "1h", 0.5, 0.5, 0.5], ["O", "2m", 0, 0.2627, 0], ["O", "2n", 0, 0.2518, 0.5], ["O", "2q", 0, 0, 0.2635], ["O", "2r", 0, 0.5, 0.2574], ["O", "4v", 0.5, 0.2503, 0.2496]], "relaxed_in": "r²SCAN", "starting_structure": "a calculated one from the Alexandria database"}, "ground_state": {"method": "r²SCAN", "program": "dft", "energy_above_hull_meV_per_atom": 42, "magnetic_order": "none"}, "notes_on_the_results": {"notes": ["Holes: 0.85 mₑ along b, 0.88 along a and 9400 along c, with a harmonic mean of 1.30. Their density-of-states mass, with all bands and valleys, is 2.60 mₑ. At the edge's own wavevector, the next band lies 0.71 eV lower. Among the states within 0.1 eV of the edge, that vertical distance falls to about 0.63 eV."]}, "run_times": {"this_property": ["r²SCAN single point with band energies, 6 runs (32 atoms, 32 k-points): from 11 s (bands at 48 k-points) to 44 s (bands at 241 k-points) on 16 vCPUs (AMD EPYC), summing to 2.7 min.", "BoltzTraP2, band interpolation and Boltzmann transport (32 atoms, 2 bands, 469 irreducible k-points): 10 s on 4 vCPUs (AMD EPYC).", "Together these used 44 vCPU-minutes."]}}